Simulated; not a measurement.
{"formula": "MgVO3", "space_group": "Pnma", "property": "effective masses", "method": {"name": "r²SCAN+U without spin–orbit coupling or phonons, as the bare bands' conductivity masses, averaged over each edge's carriers at 300 K", "program": "The DFT code and BoltzTraP2 26.3.1"}, "notes": ["A carrier's mass is the harmonic mean over directions.", "The distance to the next band is the least at one k-point, among the states within 0.1 eV of the edge.", "The moments are held in their order, which a real crystal may have lost at 300 K. Another order, even of nearly the same energy, can halve or double a heavy mass.", "These masses can depend strongly on the U, and with the same U two codes differed by a quarter in one of our tests. Real carriers in such a crystal may hop as small polarons, which are left out.", "Coordinates of k are in the reciprocal axes of the conventional cell.", "The remaining notes are on the crystal's structure and ground state.", "r²SCAN+U can choose the wrong magnetic order, or give one to a crystal that really has none.", "A U can give moments to a compound with one d electron that really has none, as it does the metal SrVO₃, and VO₂, whose ions really pair."], "caution": "Some of these results are doubtful; see the notes after them.", "structure": {"cell": {"a": 5.155, "b": 7.388, "c": 5.002}, "sites": [["Mg", "4c", 0.0567, 0.25, 0.4918], ["V", "4a", 0, 0, 0], ["O", "4c", 0.4417, 0.25, 0.6224], ["O", "8d", 0.1979, 0.5642, 0.6754]], "relaxed_in": "r²SCAN+U (U = 1 eV on V)", "starting_structure": "a calculated one from the Alexandria database"}, "values": {"electron_mass_mₑ": 1.2, "electron_masses_by_direction_mₑ": {"along a": 0.61, "along c": 1.4, "along b": 27}, "electron_density_of_states_mass_mₑ": 2.0, "effective_density_of_conduction_states_at_300_K_per_cm3": 7.2e+19, "conduction_bottom_at": "Γ", "distance_to_the_next_conduction_band_of_its_spin_eV": 0.64, "hole_mass_mₑ": 4.1, "hole_masses_by_direction_mₑ": {"along c": 2.9, "along a": 3.9, "along b": 8.5}, "hole_density_of_states_mass_mₑ": 8.6, "effective_density_of_valence_states_at_300_K_per_cm3": 6.3e+20, "valence_top_at": "near k = (0.47, 0.21, 0)", "distance_to_the_next_valence_band_of_its_spin_eV": 0.0}, "ground_state": {"method": "r²SCAN+U", "program": "dft", "energy_above_hull_meV_per_atom": 79, "magnetic_order": "antiferromagnetic"}, "notes_on_the_results": {"notes": ["The gap of these bands, 0.54 eV, is well under HSE06's, 1.98, but HSE06 can overstate the gaps of such compounds, so either may be the nearer.", "The real crystal may be a metal, without these band edges.", "The remaining notes are on the crystal's structure and ground state.", "The crystal lies 79 meV per atom above another structure of this formula, one from the Materials Project in space group Cmcm."], "on_the_method": {"known_error": "We have no test on magnets or on bands as narrow as its holes', whose masses depend strongly on the functional and the U, and whose real carriers often hop as small polarons."}}, "run_times": {"this_property": ["r²SCAN+U single point with band energies, 6 runs (20 atoms, 192 k-points, spin-polarised): from 15 s (bands at 1 k-point) to 59 s (bands at 320 k-points) on 16 vCPUs, summing to 3.1 min.", "BoltzTraP2, band interpolation and Boltzmann transport (20 atoms, 6 bands, 602 irreducible k-points): 9 s on 4 vCPUs (AMD EPYC).", "Together these used 51 vCPU-minutes."]}}